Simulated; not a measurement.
{"series": "on α-cristobalite SiO₂(101) with 4.9 single silanols per nm²: first WCl₅ binds at O–H and loses Cl as HCl; and in this step a molecule swaps H for the grafted group's Cl", "what_changes": "the molecule", "about": "These values are gathered from the members' own records, and the series may have further members that aren't given here. A pair of members is compared in the methods that have both. The methods disagree on it if two put it in opposite orders, each by more than any stated margin, and it's otherwise too close to tell if one is within that margin. Signs are counted likewise. A percentage is null where the mean size is within the margin. Agreement between methods doesn't show that they're right.", "quantities": [{"quantity": "the barrier from the lowest earlier minimum on the surface to the saddle, in eV", "methods_and_checks": ["Plane-wave PAW DFT on slabs in the DFT code, with no zero-point terms. A learned potential proposed the structures, r²SCAN+rVV10 converged them, and any other method is a single point on those. This sort of step hasn't been checked against measurements. Where 17 of our saddles' energies from the gas were set against experiments, mostly for small molecules on silicon and metals, r²SCAN+rVV10 was off by 0.38 eV on average (70% of their mean size), and too low in 16. On the same structures the error was 0.30 eV (55%) in rev-vdW-DF2, 0.28 eV (51%) in RPBE. RPBE has no dispersion term, so can put a state that dispersion binds, as it does a large adsorbed molecule, far too high. The methods' agreement is therefore also counted without it. A value “on a cluster” is a hybrid's on the slab, corrected to the named method on a cluster that is cut from it, and so isn't independent of that hybrid's."], "members": [{"member": "AlHMe₂ monomer", "r²SCAN+rVV10": 0.19, "HSE06-D3(BJ)": 0.12, "rev-vdW-DF2": 0.19, "RPBE": 0.26}, {"member": "BH₃ monomer", "note": "Its own record lists a doubt.", "r²SCAN+rVV10": 0.83, "HSE06-D3(BJ)": 0.74, "rev-vdW-DF2": 0.81, "RPBE": 0.73, "ωB97M-V on a cluster": 0.6}, {"member": "GeH₄", "r²SCAN+rVV10": 0.99, "HSE06-D3(BJ)": 0.94, "rev-vdW-DF2": 0.94, "RPBE": 0.79, "ωB97M-V on a cluster": 0.91}, {"member": "SiH₄", "r²SCAN+rVV10": 0.84, "HSE06-D3(BJ)": 0.74, "rev-vdW-DF2": 0.84, "RPBE": 0.55, "ωB97M-V on a cluster": 0.86}, {"member": "Si₂H₆", "r²SCAN+rVV10": 0.93, "HSE06-D3(BJ)": 0.82, "rev-vdW-DF2": 0.9, "RPBE": 0.58, "ωB97M-V on a cluster": 0.96}], "agreement": {"margin": 0.03, "all methods but RPBE and ωB97M-V on a cluster": {"on_each_member's_sign": {"agree": 5, "disagree": 0}, "on_each_pair's_order": {"agree": 9, "disagree": 0, "too_close_to_tell": 1}}, "all methods": {"on_each_member's_sign": {"agree": 5, "disagree": 0}, "on_each_pair's_order": {"agree": 6, "disagree": 3, "too_close_to_tell": 1}}, "HSE06-D3(BJ) against r²SCAN+rVV10": {"on_each_member's_sign": {"agree": 5, "disagree": 0}, "on_each_pair's_order": {"agree": 9, "disagree": 0, "too_close_to_tell": 1}, "mean_difference": -0.084, "mean_absolute_difference_as_percent_of_the_mean_size": 11.1, "mean_absolute_difference_in_changes_between_members_as_percent_of_their_mean_size": 8.8}, "rev-vdW-DF2 against r²SCAN+rVV10": {"on_each_member's_sign": {"agree": 5, "disagree": 0}, "on_each_pair's_order": {"agree": 9, "disagree": 0, "too_close_to_tell": 1}, "mean_difference": -0.02, "mean_absolute_difference_as_percent_of_the_mean_size": 2.6, "mean_absolute_difference_in_changes_between_members_as_percent_of_their_mean_size": 7.6}, "RPBE against r²SCAN+rVV10": {"on_each_member's_sign": {"agree": 5, "disagree": 0}, "on_each_pair's_order": {"agree": 7, "disagree": 1, "too_close_to_tell": 2}, "mean_difference": -0.174, "mean_absolute_difference_as_percent_of_the_mean_size": 26.7, "mean_absolute_difference_in_changes_between_members_as_percent_of_their_mean_size": 60.6}, "ωB97M-V on a cluster against r²SCAN+rVV10": {"on_each_member's_sign": {"agree": 4, "disagree": 0}, "on_each_pair's_order": {"agree": 4, "disagree": 1, "too_close_to_tell": 1}, "mean_difference": -0.065, "mean_absolute_difference_as_percent_of_the_mean_size": 10.0, "mean_absolute_difference_in_changes_between_members_as_percent_of_their_mean_size": 154.4}}}, {"quantity": "the largest rise on the whole way from the reactants to the products, any desorption included, in eV", "methods_and_checks": ["Plane-wave PAW DFT on slabs in the DFT code, with no zero-point terms. A learned potential proposed the structures, r²SCAN+rVV10 converged them, and any other method is a single point on those. This sort of step hasn't been checked against measurements. Where 17 of our saddles' energies from the gas were set against experiments, mostly for small molecules on silicon and metals, r²SCAN+rVV10 was off by 0.38 eV on average (70% of their mean size), and too low in 16. On the same structures the error was 0.30 eV (55%) in rev-vdW-DF2, 0.28 eV (51%) in RPBE. RPBE has no dispersion term, so can put a state that dispersion binds, as it does a large adsorbed molecule, far too high. The methods' agreement is therefore also counted without it. A value “on a cluster” is a hybrid's on the slab, corrected to the named method on a cluster that is cut from it, and so isn't independent of that hybrid's."], "members": [{"member": "AlHMe₂ monomer", "r²SCAN+rVV10": 1.15, "HSE06-D3(BJ)": 1.15, "rev-vdW-DF2": 0.98, "RPBE": 0.26, "ωB97M-V on a cluster": 1.14}, {"member": "BH₃ monomer", "note": "Its own record lists a doubt.", "r²SCAN+rVV10": 1.13, "HSE06-D3(BJ)": 1.04, "rev-vdW-DF2": 1.04, "RPBE": 0.73, "ωB97M-V on a cluster": 0.88}, {"member": "GeH₄", "r²SCAN+rVV10": 0.99, "HSE06-D3(BJ)": 0.94, "rev-vdW-DF2": 0.94, "RPBE": 0.79, "ωB97M-V on a cluster": 0.91}, {"member": "SiH₄", "r²SCAN+rVV10": 0.84, "HSE06-D3(BJ)": 0.74, "rev-vdW-DF2": 0.84, "RPBE": 0.67, "ωB97M-V on a cluster": 0.86}, {"member": "Si₂H₆", "r²SCAN+rVV10": 0.93, "HSE06-D3(BJ)": 0.82, "rev-vdW-DF2": 0.9, "RPBE": 0.81, "ωB97M-V on a cluster": 0.96}], "agreement": {"margin": 0.03, "all methods but RPBE and ωB97M-V on a cluster": {"on_each_member's_sign": {"agree": 5, "disagree": 0}, "on_each_pair's_order": {"agree": 9, "disagree": 1}}, "all methods": {"on_each_member's_sign": {"agree": 5, "disagree": 0}, "on_each_pair's_order": {"agree": 2, "disagree": 7, "too_close_to_tell": 1}}, "HSE06-D3(BJ) against r²SCAN+rVV10": {"on_each_member's_sign": {"agree": 5, "disagree": 0}, "on_each_pair's_order": {"agree": 9, "disagree": 0, "too_close_to_tell": 1}, "mean_difference": -0.07, "mean_absolute_difference_as_percent_of_the_mean_size": 6.9, "mean_absolute_difference_in_changes_between_members_as_percent_of_their_mean_size": 32.9}, "rev-vdW-DF2 against r²SCAN+rVV10": {"on_each_member's_sign": {"agree": 5, "disagree": 0}, "on_each_pair's_order": {"agree": 9, "disagree": 0, "too_close_to_tell": 1}, "mean_difference": -0.068, "mean_absolute_difference_as_percent_of_the_mean_size": 6.7, "mean_absolute_difference_in_changes_between_members_as_percent_of_their_mean_size": 48.8}, "RPBE against r²SCAN+rVV10": {"on_each_member's_sign": {"agree": 5, "disagree": 0}, "on_each_pair's_order": {"agree": 3, "disagree": 5, "too_close_to_tell": 2}, "mean_difference": -0.356, "mean_absolute_difference_as_percent_of_the_mean_size": 35.3, "mean_absolute_difference_in_changes_between_members_as_percent_of_their_mean_size": 215.9}, "ωB97M-V on a cluster against r²SCAN+rVV10": {"on_each_member's_sign": {"agree": 5, "disagree": 0}, "on_each_pair's_order": {"agree": 5, "disagree": 2, "too_close_to_tell": 3}, "mean_difference": -0.058, "mean_absolute_difference_as_percent_of_the_mean_size": 7.7, "mean_absolute_difference_in_changes_between_members_as_percent_of_their_mean_size": 80.5}}}, {"quantity": "the saddle's energy from the gas, in eV", "methods_and_checks": ["Plane-wave PAW DFT on slabs in the DFT code, with no zero-point terms. A learned potential proposed the structures, r²SCAN+rVV10 converged them, and any other method is a single point on those. This sort of step hasn't been checked against measurements. Where 17 of our saddles' energies from the gas were set against experiments, mostly for small molecules on silicon and metals, r²SCAN+rVV10 was off by 0.38 eV on average (70% of their mean size), and too low in 16. On the same structures the error was 0.30 eV (55%) in rev-vdW-DF2, 0.28 eV (51%) in RPBE. RPBE has no dispersion term, so can put a state that dispersion binds, as it does a large adsorbed molecule, far too high. The methods' agreement is therefore also counted without it. A value “on a cluster” is a hybrid's on the slab, corrected to the named method on a cluster that is cut from it, and so isn't independent of that hybrid's."], "members": [{"member": "AlHMe₂ monomer", "r²SCAN+rVV10": -1.49, "HSE06-D3(BJ)": -1.67, "rev-vdW-DF2": -1.34, "RPBE": -1.04, "ωB97M-V on a cluster": -1.57}, {"member": "BH₃ monomer", "note": "Its own record lists a doubt.", "r²SCAN+rVV10": -0.15, "HSE06-D3(BJ)": -0.37, "rev-vdW-DF2": -0.13, "RPBE": -0.19, "ωB97M-V on a cluster": -0.25}, {"member": "GeH₄", "r²SCAN+rVV10": 0.7, "HSE06-D3(BJ)": 0.49, "rev-vdW-DF2": 0.67, "RPBE": 0.78, "ωB97M-V on a cluster": 0.59}, {"member": "SiH₄", "r²SCAN+rVV10": 0.54, "HSE06-D3(BJ)": 0.37, "rev-vdW-DF2": 0.56, "RPBE": 0.67, "ωB97M-V on a cluster": 0.51}, {"member": "Si₂H₆", "r²SCAN+rVV10": 0.57, "HSE06-D3(BJ)": 0.36, "rev-vdW-DF2": 0.56, "RPBE": 0.81, "ωB97M-V on a cluster": 0.52}], "agreement": {"margin": 0.03, "all methods but RPBE and ωB97M-V on a cluster": {"on_each_member's_sign": {"agree": 5, "disagree": 0}, "on_each_pair's_order": {"agree": 9, "disagree": 0, "too_close_to_tell": 1}}, "all methods": {"on_each_member's_sign": {"agree": 5, "disagree": 0}, "on_each_pair's_order": {"agree": 8, "disagree": 0, "too_close_to_tell": 2}}, "HSE06-D3(BJ) against r²SCAN+rVV10": {"on_each_member's_sign": {"agree": 5, "disagree": 0}, "on_each_pair's_order": {"agree": 9, "disagree": 0, "too_close_to_tell": 1}, "mean_difference": -0.198, "mean_absolute_difference_as_percent_of_the_mean_size": 28.7, "mean_absolute_difference_in_changes_between_members_as_percent_of_their_mean_size": 2.5}, "rev-vdW-DF2 against r²SCAN+rVV10": {"on_each_member's_sign": {"agree": 5, "disagree": 0}, "on_each_pair's_order": {"agree": 9, "disagree": 0, "too_close_to_tell": 1}, "mean_difference": 0.03, "mean_absolute_difference_as_percent_of_the_mean_size": 6.7, "mean_absolute_difference_in_changes_between_members_as_percent_of_their_mean_size": 7.6}, "RPBE against r²SCAN+rVV10": {"on_each_member's_sign": {"agree": 5, "disagree": 0}, "on_each_pair's_order": {"agree": 8, "disagree": 0, "too_close_to_tell": 2}, "mean_difference": 0.172, "mean_absolute_difference_as_percent_of_the_mean_size": 27.2, "mean_absolute_difference_in_changes_between_members_as_percent_of_their_mean_size": 22.4}, "ωB97M-V on a cluster against r²SCAN+rVV10": {"on_each_member's_sign": {"agree": 5, "disagree": 0}, "on_each_pair's_order": {"agree": 9, "disagree": 0, "too_close_to_tell": 1}, "mean_difference": -0.074, "mean_absolute_difference_as_percent_of_the_mean_size": 10.7, "mean_absolute_difference_in_changes_between_members_as_percent_of_their_mean_size": 4.1}}}, {"quantity": "the adsorption energy, in eV", "methods_and_checks": ["Plane-wave PAW DFT on slabs in the DFT code, with no zero-point terms. A learned potential proposed the structures, r²SCAN+rVV10 converged them, and any other method is a single point on those. This sort of step hasn't been checked against measurements. Where 17 of our saddles' energies from the gas were set against experiments, mostly for small molecules on silicon and metals, r²SCAN+rVV10 was off by 0.38 eV on average (70% of their mean size), and too low in 16. On the same structures the error was 0.30 eV (55%) in rev-vdW-DF2, 0.28 eV (51%) in RPBE. RPBE has no dispersion term, so can put a state that dispersion binds, as it does a large adsorbed molecule, far too high. The methods' agreement is therefore also counted without it. A value “on a cluster” is a hybrid's on the slab, corrected to the named method on a cluster that is cut from it, and so isn't independent of that hybrid's."], "members": [{"member": "AlHMe₂ monomer", "note": "In its adsorbed state a bond of the surface's own has already changed.", "r²SCAN+rVV10": -1.69, "HSE06-D3(BJ)": -1.79, "rev-vdW-DF2": -1.54, "RPBE": -1.3}, {"member": "BH₃ monomer", "note": "Its own record lists a doubt. In its adsorbed state a bond of the surface's own has already changed.", "r²SCAN+rVV10": -0.98, "HSE06-D3(BJ)": -1.11, "rev-vdW-DF2": -0.94, "RPBE": -0.91, "ωB97M-V on a cluster": -0.89}, {"member": "GeH₄", "note": "In its adsorbed state a bond of the surface's own has already changed.", "r²SCAN+rVV10": -0.29, "HSE06-D3(BJ)": -0.45, "rev-vdW-DF2": -0.27, "RPBE": -0.01, "ωB97M-V on a cluster": -0.31}, {"member": "SiH₄", "r²SCAN+rVV10": -0.3, "HSE06-D3(BJ)": -0.37, "rev-vdW-DF2": -0.28, "RPBE": 0.12, "ωB97M-V on a cluster": -0.35}, {"member": "Si₂H₆", "r²SCAN+rVV10": -0.36, "HSE06-D3(BJ)": -0.46, "rev-vdW-DF2": -0.33, "RPBE": 0.23, "ωB97M-V on a cluster": -0.44}], "agreement": {"margin": 0.03, "all methods but RPBE and ωB97M-V on a cluster": {"on_each_member's_sign": {"agree": 5, "disagree": 0}, "on_each_pair's_order": {"agree": 8, "disagree": 0, "too_close_to_tell": 2}}, "all methods": {"on_each_member's_sign": {"agree": 2, "disagree": 2, "too_close_to_tell": 1}, "on_each_pair's_order": {"agree": 7, "disagree": 3}}, "HSE06-D3(BJ) against r²SCAN+rVV10": {"on_each_member's_sign": {"agree": 5, "disagree": 0}, "on_each_pair's_order": {"agree": 8, "disagree": 0, "too_close_to_tell": 2}, "mean_difference": -0.112, "mean_absolute_difference_as_percent_of_the_mean_size": 15.5, "mean_absolute_difference_in_changes_between_members_as_percent_of_their_mean_size": 6.0}, "rev-vdW-DF2 against r²SCAN+rVV10": {"on_each_member's_sign": {"agree": 5, "disagree": 0}, "on_each_pair's_order": {"agree": 9, "disagree": 0, "too_close_to_tell": 1}, "mean_difference": 0.052, "mean_absolute_difference_as_percent_of_the_mean_size": 7.2, "mean_absolute_difference_in_changes_between_members_as_percent_of_their_mean_size": 8.0}, "RPBE against r²SCAN+rVV10": {"on_each_member's_sign": {"agree": 2, "disagree": 2, "too_close_to_tell": 1}, "on_each_pair's_order": {"agree": 7, "disagree": 2, "too_close_to_tell": 1}, "mean_difference": 0.35, "mean_absolute_difference_as_percent_of_the_mean_size": 48.3, "mean_absolute_difference_in_changes_between_members_as_percent_of_their_mean_size": 33.9}, "ωB97M-V on a cluster against r²SCAN+rVV10": {"on_each_member's_sign": {"agree": 4, "disagree": 0}, "on_each_pair's_order": {"agree": 5, "disagree": 0, "too_close_to_tell": 1}, "mean_difference": -0.015, "mean_absolute_difference_as_percent_of_the_mean_size": 12.4, "mean_absolute_difference_in_changes_between_members_as_percent_of_their_mean_size": 25.4}}}, {"quantity": "the reaction energy, in eV", "methods_and_checks": ["Plane-wave PAW DFT on slabs in the DFT code, with no zero-point terms. A learned potential proposed the structures, r²SCAN+rVV10 converged them, and any other method is a single point on those. This sort of step hasn't been checked against measurements. Where 17 of our saddles' energies from the gas were set against experiments, mostly for small molecules on silicon and metals, r²SCAN+rVV10 was off by 0.38 eV on average (70% of their mean size), and too low in 16. On the same structures the error was 0.30 eV (55%) in rev-vdW-DF2, 0.28 eV (51%) in RPBE. RPBE has no dispersion term, so can put a state that dispersion binds, as it does a large adsorbed molecule, far too high. The methods' agreement is therefore also counted without it. A value “on a cluster” is a hybrid's on the slab, corrected to the named method on a cluster that is cut from it, and so isn't independent of that hybrid's."], "members": [{"member": "AlHMe₂ monomer", "note": "In HSE06-D3(BJ) and RPBE another of its products lies lower.", "r²SCAN+rVV10": -0.72, "HSE06-D3(BJ)": -0.76, "rev-vdW-DF2": -0.63, "RPBE": -0.86}, {"member": "BH₃ monomer", "note": "Its own record lists a doubt. In HSE06-D3(BJ) and RPBE another of its products lies lower.", "r²SCAN+rVV10": 0.07, "HSE06-D3(BJ)": 0.0, "rev-vdW-DF2": 0.06, "RPBE": -0.18}, {"member": "GeH₄", "r²SCAN+rVV10": 0.52, "HSE06-D3(BJ)": 0.28, "rev-vdW-DF2": 0.49, "RPBE": -0.17, "ωB97M-V on a cluster": 0.28}, {"member": "SiH₄", "note": "In HSE06-D3(BJ) and RPBE another of its products lies lower.", "r²SCAN+rVV10": 0.22, "HSE06-D3(BJ)": 0.15, "rev-vdW-DF2": 0.26, "RPBE": 0.02}, {"member": "Si₂H₆", "note": "In HSE06-D3(BJ) and RPBE another of its products lies lower.", "r²SCAN+rVV10": 0.35, "HSE06-D3(BJ)": 0.28, "rev-vdW-DF2": 0.36, "RPBE": 0.17}], "agreement": {"margin": 0.03, "all methods but RPBE and ωB97M-V on a cluster": {"on_each_member's_sign": {"agree": 4, "disagree": 0, "too_close_to_tell": 1}, "on_each_pair's_order": {"agree": 9, "disagree": 0, "too_close_to_tell": 1}}, "all methods": {"on_each_member's_sign": {"agree": 2, "disagree": 2, "too_close_to_tell": 1}, "on_each_pair's_order": {"agree": 7, "disagree": 2, "too_close_to_tell": 1}}, "HSE06-D3(BJ) against r²SCAN+rVV10": {"on_each_member's_sign": {"agree": 4, "disagree": 0, "too_close_to_tell": 1}, "on_each_pair's_order": {"agree": 9, "disagree": 0, "too_close_to_tell": 1}, "mean_difference": -0.098, "mean_absolute_difference_as_percent_of_the_mean_size": 26.1, "mean_absolute_difference_in_changes_between_members_as_percent_of_their_mean_size": 14.5}, "rev-vdW-DF2 against r²SCAN+rVV10": {"on_each_member's_sign": {"agree": 5, "disagree": 0}, "on_each_pair's_order": {"agree": 10, "disagree": 0}, "mean_difference": 0.02, "mean_absolute_difference_as_percent_of_the_mean_size": 9.6, "mean_absolute_difference_in_changes_between_members_as_percent_of_their_mean_size": 10.5}, "RPBE against r²SCAN+rVV10": {"on_each_member's_sign": {"agree": 2, "disagree": 2, "too_close_to_tell": 1}, "on_each_pair's_order": {"agree": 7, "disagree": 2, "too_close_to_tell": 1}, "mean_difference": -0.292, "mean_absolute_difference_as_percent_of_the_mean_size": 77.7, "mean_absolute_difference_in_changes_between_members_as_percent_of_their_mean_size": 42.4}}}]}